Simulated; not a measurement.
{"formula": "Cs3Pb2(CO3)3I", "space_group": "C2/m", "property": "phonon spectrum", "method": {"name": "harmonic phonons by finite displacements in r²SCAN", "program": "The DFT code for the forces and phonopy 4.13 for the interpolation, with our own scripts for the force constants and sums", "known_error": "In our tests of r²SCAN on insulators without moments, the highest optical frequency at Γ, without any longitudinal shift, was typically 1.3% from the measured one (91 crystals) and the entropy at 298 K 1.2% (62), with nine in ten within about 6 and 4%, but one soft polar mode was 30% too low."}, "notes": ["The force constants are from frozen waves at 6 distinct wavevectors, on a superlattice that is at least 10 Å across.", "The LO–TO splitting is from Born charges and ε∞ found by perturbation theory with r²SCAN.", "The optical frequencies at Γ are without the shift of the longitudinal modes.", "The sums over the modes are given whether or not the crystal survives to each temperature, and leave out anharmonicity and thermal expansion.", "An instability between the calculated wavevectors could be missed, as could a weak one to a uniform strain.", "The Debye temperature is that of a Debye spectrum with the same mean frequency, and can lie far from the usual one, which rests on the sound waves.", "Wavevectors q are in the reciprocal axes of the conventional cell.", "The vibrations are calculated without spin–orbit coupling, which can shift them with such heavy atoms.", "The remaining notes are on the crystal's structure and ground state.", "The gap in r²SCAN is typically 20 to 30% too narrow, by our tests.", "With spin–orbit coupling a gap in r²SCAN is usually too narrow, so it needn't be nearer the real one than the gap without."], "caution": "Some of these results are doubtful; see the notes after them.", "structure": {"cell": {"a": 24.953, "b": 5.428, "c": 12.909, "beta": 114.35}, "sites": [["Cs", "4i", 0.0178, 0, 0.1978], ["Cs", "4i", 0.207, 0, 0.8393], ["Cs", "4i", 0.2227, 0, 0.3576], ["Pb", "4i", 0.3956, 0, 0.9621], ["Pb", "4i", 0.4036, 0, 0.5231], ["C", "4i", 0.1458, 0, 0.5417], ["C", "4i", 0.1504, 0, 0.0471], ["C", "4i", 0.362, 0, 0.7121], ["O", "4i", 0.1024, 0, 0.062], ["O", "4i", 0.104, 0, 0.4414], ["O", "4i", 0.3312, 0, 0.7722], ["O", "4i", 0.3336, 0, 0.6028], ["O", "4i", 0.418, 0, 0.7595], ["O", "8j", 0.1669, 0.2055, 0.5927], ["O", "8j", 0.1746, 0.2052, 0.0392], ["I", "4i", 0.4234, 0, 0.2594]], "relaxed_in": "r²SCAN", "starting_structure": "a calculated one from the Materials Cloud three-dimensional crystals database, as copied in the data set Massive Atomic Diversity"}, "values": {"has_imaginary_modes": false, "highest_frequency_cm-1": 1496, "optical_frequencies_at_gamma_cm-1": [23, 29, 30, 30, 31, 31, 32, 33, 38, 38, 41, 42, 42, 44, 48, 48, 49, 53, 55, 58, 58, 59, 59, 60, 60, 62, 66, 66, 69, 72, 73, 83, 88, 100, 101, 107, 108, 114, 114, 116, 119, 128, 128, 128, 130, 134, 145, 148, 148, 152, 152, 154, 155, 183, 185, 197, 200, 200, 202, 206, 214, 214, 222, 265, 265, 275, 275, 293, 295, 690, 690, 693, 693, 694, 694, 705, 706, 709, 710, 726, 726, 843, 843, 844, 845, 849, 849, 1062, 1062, 1069, 1069, 1071, 1071, 1406, 1406, 1407, 1411, 1414, 1416, 1416, 1424, 1439, 1441, 1479, 1489], "highest_longitudinal_frequency_at_gamma_cm-1": 1495, "frequencies_at_zone_boundary_cm-1": {"q = (1, 0, 0)": [14, 14, 17, 20, 22, 28, 28, 30, 34, 34, 35, 38, 39, 39, 40, 43, 44, 45, 49, 50, 51, 54, 55, 57, 59, 60, 60, 60, 64, 65, 69, 69, 75, 75, 84, 91, 100, 101, 106, 109, 114, 114, 116, 119, 126, 129, 130, 130, 135, 145, 148, 149, 152, 152, 154, 154, 187, 188, 199, 200, 200, 201, 214, 214, 225, 230, 265, 265, 275, 275, 293, 295, 690, 690, 693, 693, 694, 694, 705, 706, 709, 710, 726, 726, 843, 843, 845, 845, 849, 849, 1062, 1062, 1069, 1069, 1071, 1071, 1406, 1406, 1408, 1412, 1414, 1416, 1420, 1423, 1438, 1444, 1488, 1496], "q = (0, 0, 1/2)": [16, 16, 16, 18, 28, 31, 32, 32, 34, 38, 38, 39, 40, 41, 42, 44, 45, 45, 47, 48, 52, 55, 55, 57, 57, 59, 61, 62, 64, 65, 69, 70, 73, 73, 82, 91, 100, 101, 107, 111, 114, 114, 123, 127, 129, 129, 130, 135, 140, 140, 148, 149, 152, 152, 157, 162, 180, 185, 194, 200, 200, 208, 213, 213, 213, 219, 265, 265, 275, 275, 304, 309, 690, 691, 693, 693, 696, 696, 706, 706, 709, 710, 724, 726, 843, 844, 844, 845, 849, 849, 1062, 1062, 1069, 1069, 1071, 1071, 1406, 1406, 1414, 1416, 1416, 1417, 1419, 1429, 1438, 1450, 1487, 1488], "q = (1, 0, 1/2)": [17, 17, 22, 22, 27, 28, 29, 32, 33, 36, 36, 40, 41, 41, 41, 44, 45, 46, 48, 49, 50, 52, 53, 58, 59, 60, 60, 63, 64, 65, 69, 71, 72, 78, 82, 90, 100, 101, 109, 109, 114, 114, 121, 127, 127, 128, 130, 137, 138, 140, 148, 148, 152, 152, 155, 160, 181, 186, 200, 200, 201, 208, 208, 213, 213, 220, 265, 265, 275, 275, 301, 310, 690, 690, 693, 693, 696, 697, 705, 706, 709, 709, 724, 725, 843, 843, 844, 845, 849, 849, 1062, 1062, 1069, 1069, 1071, 1071, 1406, 1406, 1409, 1414, 1416, 1419, 1423, 1436, 1437, 1445, 1483, 1493], "q = (1/2, 1/2, 0)": [27, 28, 32, 32, 34, 35, 36, 37, 43, 44, 45, 46, 47, 49, 49, 51, 52, 52, 53, 54, 55, 55, 58, 58, 61, 64, 66, 67, 70, 72, 73, 74, 75, 77, 88, 88, 92, 93, 96, 98, 105, 105, 126, 127, 141, 141, 152, 153, 155, 156, 164, 164, 177, 178, 183, 183, 185, 186, 192, 193, 194, 194, 201, 201, 210, 213, 255, 257, 263, 270, 297, 299, 694, 694, 706, 706, 708, 709, 709, 710, 710, 710, 723, 724, 842, 842, 843, 843, 851, 851, 1061, 1061, 1067, 1067, 1071, 1071, 1384, 1384, 1415, 1419, 1433, 1436, 1443, 1450, 1462, 1465, 1474, 1474], "q = (1/2, 1/2, 1/2)": [30, 30, 32, 34, 34, 36, 37, 37, 39, 40, 46, 47, 48, 50, 51, 52, 53, 53, 54, 55, 56, 56, 59, 59, 61, 62, 66, 68, 71, 72, 74, 75, 76, 76, 87, 88, 90, 91, 98, 100, 106, 106, 125, 126, 142, 142, 153, 153, 155, 155, 164, 164, 177, 179, 182, 182, 187, 188, 191, 191, 195, 195, 201, 201, 209, 209, 254, 256, 263, 267, 303, 304, 694, 694, 706, 706, 708, 709, 709, 709, 710, 711, 722, 722, 842, 842, 843, 843, 851, 851, 1061, 1061, 1067, 1067, 1071, 1071, 1384, 1384, 1415, 1420, 1434, 1435, 1442, 1443, 1466, 1468, 1474, 1474]}, "dispersion_cm-1": {"(ζ, 0, 0)": {"ζ = 0": [0, 0, 0, 23, 29, 30, 30, 31, 31, 33, 33, 38, 38, 41, 42, 44, 44, "…", 1424, 1439, 1444, 1489, 1495], "ζ = 1/2*": [7, 9, 14, 20, 26, 29, 29, 30, 31, 33, 34, 38, 40, 42, 43, "…", 1424, 1439, 1444, 1488, 1495], "ζ = 1": [14, 14, 17, 20, 22, 28, 28, 30, 34, 34, 35, 38, 39, 39, 40, 43, 44, "…", 1423, 1438, 1444, 1488, 1496]}, "(0, ζ, 0)": {"ζ = 0": [0, 0, 0, 23, 29, 30, 30, 31, 31, 32, 33, 38, 38, 41, 42, 43, 44, "…", 1439, 1441, 1469, 1479, 1489], "ζ = 1/2*": [27, 27, 32, 32, 34, 35, 36, 37, 42, 44, 45, 46, 48, 48, 50, 51, "…", 1450, 1462, 1465, 1474, 1474], "ζ = 1": [14, 14, 17, 20, 22, 28, 28, 30, 34, 34, 35, 38, 39, 39, 40, 43, 44, "…", 1423, 1438, 1444, 1488, 1496]}, "(0, 0, ζ)": {"ζ = 0": [0, 0, 0, 23, 29, 30, 30, 31, 31, 33, 34, 38, 38, 41, 42, 44, 47, "…", 1428, 1439, 1452, 1486, 1489], "ζ = 1/4*": [8, 9, 18, 22, 24, 29, 31, 32, 33, 35, 36, 39, 39, 41, 43, "…", 1429, 1438, 1451, 1486, 1489], "ζ = 1/2": [15, 15, 16, 18, 28, 31, 32, 33, 34, 38, 38, 39, 40, 41, 42, 44, "…", 1429, 1438, 1450, 1487, 1488]}}, "density_of_states": {"bin_width_cm-1": 100, "percent_of_modes": [35, 22, 9, 1, 0, 0, 4, 7, 6, 0, 6, 0, 0, 1, 10]}, "mean_frequency_cm-1": 420, "mean_frequency_by_element_cm-1": {"Cs": 57, "Pb": 78, "C": 985, "O": 471, "I": 48}, "debye_temperature_of_the_mean_frequency_K": 806, "widest_gap_cm-1": 376, "branch_groups": [{"branches": 66, "range_cm-1": [0, 232], "kinetic_energy_percent": {"O": 41, "Cs": 27, "Pb": 18}}, {"branches": 6, "range_cm-1": [254, 314], "kinetic_energy_percent": {"O": 88}}, {"branches": 10, "range_cm-1": [690, 715], "kinetic_energy_percent": {"O": 93}}, {"branches": 2, "range_cm-1": [722, 727], "kinetic_energy_percent": {"O": 94}}, {"branches": 6, "range_cm-1": [842, 851], "kinetic_energy_percent": {"C": 80, "O": 20}}, {"branches": 6, "range_cm-1": [1061, 1071], "kinetic_energy_percent": {"O": 100}}, {"branches": 12, "range_cm-1": [1384, 1496], "kinetic_energy_percent": {"C": 73, "O": 27}}], "zero_point_energy_meV_per_atom": 78.2, "vibrational_free_energy_meV_per_atom": {"50 K": 77, "100 K": 71, "200 K": 50, "298 K": 22, "600 K": -100, "1000 K": -314}, "vibrational_entropy_J_per_K_mol_atoms": {"50 K": 7.0, "100 K": 14.6, "200 K": 24.7, "298 K": 31.4, "600 K": 45.3, "1000 K": 56.9}, "isochoric_heat_capacity_J_per_K_mol_atoms": {"50 K": 8.7, "100 K": 12.9, "200 K": 16.0, "298 K": 17.9, "600 K": 21.6, "1000 K": 23.5}, "isochoric_specific_heat_at_298_K_J_per_g_K": 0.288, "mean_on_site_force_constant_N_per_m": {"Cs": 31, "Pb": 126, "C": 862, "O": 367, "I": 20}, "rms_displacement_along_one_axis_at_298_K_Å": null, "rms_displacement_along_one_axis_at_0_K_Å": null, "rms_displacement_by_axis_at_298_K_Å": null}, "ground_state": {"method": "r²SCAN", "program": "dft", "energy_above_hull_meV_per_atom": 0, "magnetic_order": "none"}, "notes_on_the_results": {"notes": ["No mode is imaginary at the wavevectors that were calculated. Between them the interpolation dips to 6i cm⁻¹ in a few modes, which is probably its own error.", "The zone's boundary is listed only where a wave doubles the cell. The softest mode there has 42% of its kinetic energy on Pb, 27% on Cs, 15% on I and 13% on O, and moves the atoms mostly along c. Cs moves furthest.", "The displacements are unsettled and may be far off, and the sums at 50 to 200 K are less sure than the rest, since they rest on the longest waves, which the interpolation makes too soft.", "The dispersion's lines are in the reciprocal axes of the conventional cell, and run from Γ up to the wave that doubles the primitive cell. A point with * is interpolated, which is least sure for the lowest branches, and can make a real mode imaginary. At ζ = 0 the longitudinal modes have their shift for that direction. Here the interpolation may well make the lowest modes too soft. Only the lowest and the highest modes are listed, and … stands for the rest.", "The remaining notes are on the crystal's structure and ground state.", "The ground state's band edges weren't searched for again with spin–orbit coupling, so its gap with that may be too wide."]}, "run_times": {"this_property": ["r²SCAN single point, 279 runs: from 12 s (36 atoms, 24 k-points) to 2.8 min (72 atoms, 12 k-points) on 16 vCPUs, summing to 3.6 h.", "r²SCAN DFPT permittivity and Born charges with their ground state (36 atoms, 15 k-points, further k-points of its own for the field's response): 2.4 min on 16 vCPUs (Intel Xeon).", "phonopy, phonon spectrum and thermal properties from given force constants (36 atoms): 11 s on 4 vCPUs (AMD EPYC).", "phonopy, phonon density of states from given force constants (36 atoms): 4 s on 4 vCPUs (AMD EPYC).", "phonopy, phonon dispersion from given force constants (36 atoms): 2 s on 4 vCPUs (AMD EPYC).", "Together these used 58 vCPU-hours."]}}